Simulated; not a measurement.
{"formula": "ZnTeI", "space_group": "C2/m", "property": "one free layer's structure and bands, and the energy to peel it off the crystal", "method": {"name": "r²SCAN+rVV10, with HSE06 for the gap that is marked so", "program": "dft", "known_error": "In our tests its exfoliation energies lay within the wide scatter of measurements for three crystals and 35% under the one measurement for a fourth, the gaps of 11 monolayers were on average a fifth narrower than tunnelling spectra give on a substrate (which itself narrows them), and the ionisation energies of three dichalcogenides were within 0.15 eV of the usual values on a substrate, so that with the narrow gaps their affinities came out 0.4 to 0.6 eV too large, while wide-gap BN's ionisation energy was 1.5 eV too small. Those tests were all without HSE06."}, "notes": ["X lies along the layer's a, and Y along its b.", "The layer's other figures leave out spin–orbit coupling.", "The shortest contact between the crystal's layers is Te–I.", "The layer was relaxed with about 14 Å of vacuum between its images, keeping its symmetry, and wasn't tested for distortions or unstable vibrations. Its cell is converged to about 0.3% by its stress, with any steps made between relaxations in fixed cells.", "The space group and the ground state are the bulk crystal's, as are the sizes of the errors in the later notes, though their warnings about the method hold for the layer too.", "The remaining notes are on the crystal's structure and ground state.", "The gap in r²SCAN+rVV10 is typically 20 to 30% too narrow, by our tests."], "caution": "Some of these results are doubtful; see the notes after them.", "values": {"exfoliation_energy_meV_per_Å2": 16.4, "exfoliation_energy_meV_per_atom": 86, "layer_band_gap_eV": 1.7, "layer_gap_is_direct": null, "layer_least_direct_gap_eV": 1.77, "layer_least_direct_gap_at": "a point 0.6 of the way from Γ to Y", "layer_band_gap_hse06_eV": 2.27, "layer_band_gap_with_spin_orbit_eV": 1.64, "layer_ionisation_energy_eV": 5.37, "layer_electron_affinity_eV": 3.67, "layer_magnetic_order": "none", "layer_thickness_between_outermost_nuclei_Å": 3.92, "layer_strain_when_freed_percent": {"least": -0.1, "greatest": 0.3}, "layer_spacing_in_the_crystal_Å": 6.33, "shortest_contact_between_layers_Å": 3.65}, "structure": {"free_layer": {"layer_group_in_its_standard_setting": "p2/m11", "cell": {"a": 4.253, "b": 7.402, "gamma": 90.0}, "columns": ["element", "x", "y", "height_Å"], "atoms": [["Zn", 0.0, 0.2919, -0.542], ["Zn", 0.0, 0.7081, 0.542], ["Te", 0.5, 0.0989, -1.167], ["Te", 0.5, 0.9011, 1.167], ["I", 0.0, 0.5943, -1.96], ["I", 0.0, 0.4057, 1.96]], "relaxed_in": "r²SCAN+rVV10"}, "bulk_crystal": {"cell": {"a": 12.722, "b": 4.239, "c": 7.41, "beta": 95.77}, "sites": [["Zn", "4i", 0.0553, 0, 0.2907], ["Te", "4i", 0.401, 0, 0.9004], ["I", "4i", 0.1444, 0, 0.6299]], "relaxed_in": "r²SCAN+rVV10", "starting_structure": "a calculated one from the Alexandria database"}}, "ground_state": {"method": "r²SCAN+rVV10", "program": "dft", "energy_above_hull_meV_per_atom": 28, "magnetic_order": "none"}, "notes_on_the_results": {"notes": ["The layer's gap comes out indirect, with its valence top at Y and its conduction bottom at a point 0.4 of the way from Γ to Y, but by under 0.1 eV, too little for the method to settle.", "In HSE06, by the DFT code, at the same positions and without spin–orbit coupling, the layer's gap is 2.27 eV, direct or nearly so. The crystal's gap in HSE06 is 1.90 eV.", "In the DFT code's r²SCAN+rVV10, the layer's gap is 1.64 eV with spin–orbit coupling and 1.70 eV without."]}, "run_times": {"this_property": ["r²SCAN+rVV10 single point, 15 runs (6 atoms): from 12 s (18 k-points, cell with vacuum) to 17 s (90 k-points) on 4 vCPUs (Intel Xeon), summing to 3.6 min.", "r²SCAN+rVV10 relaxation in a fixed cell, 4 runs (6 atoms, 18 k-points, cell with vacuum): from 21 s (4 steps) to 53 s (8 steps) on 4 vCPUs (Intel Xeon), summing to 2.2 min.", "r²SCAN+rVV10 single point with band energies, 4 runs (6 atoms, cell with vacuum): from 10 s (18 k-points, bands at 45 k-points) to 28 s (18 k-points, bands at 54 k-points) on 16 vCPUs (Intel Xeon), summing to 65 s.", "r²SCAN+rVV10 single point with band energies, 2 runs (6 atoms, bands at 27 k-points, cell with vacuum): 24 s (16 k-points) and 29 s (18 k-points) on 4 vCPUs (Intel Xeon).", "HSE06 single point with band energies, 2 runs (6 atoms): 22 s (80 k-points, bands at 3 k-points) and 39 s (18 k-points, bands at 4 k-points) on 16 vCPUs (Intel Xeon).", "r²SCAN+rVV10+SOC single point with band energies (6 atoms, 15 k-points, bands at 14 k-points, cell with vacuum): 15 s on 16 vCPUs (Intel Xeon).", "Together these used 65 vCPU-minutes."]}}